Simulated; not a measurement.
{"formula": "Ni2B", "space_group": "I4/mcm", "property": "dilute substitutional solute", "of": {"solute": "Cu"}, "method": {"name": "r²SCAN supercell, relaxed in a fixed cell and corrected for its strain", "program": "dft", "known_error": "In pure non-magnetic metals, plain r²SCAN missed 22 measured heats of solution by 0.13 eV on average and up to 0.5, 32 changes of volume by 0.6 Å³ and up to 3.8, with transition metals' the worst, and 18 bindings with a vacancy by 0.07 eV and up to 0.2, and all three heats at saturation were 0.3 to 0.7 eV too high; no compound was checked."}, "notes": ["One atom of Cu took the place of one of Ni or B in a supercell of 96 atoms that repeats every 9.9 Å, and the atoms were relaxed in the fixed cell. Each of two unlike sites was calculated."], "caution": "The crystal's structure or ground state is in some doubt; see the notes after the results.", "values": {"replaces": "Ni", "heat_of_solution_from_its_element_eV": 0.22, "chemical_potential_of_the_replaced_atom_for_that_heat_from_its_element_eV": -0.31, "heat_of_solution_at_saturation_eV": 0.22, "change_of_volume_Å3_per_solute_atom": 1.2}, "structure": {"cell": {"a": 4.927, "c": 4.215}, "sites": [["Ni", "8h", 0.169, 0.669, 0], ["B", "4a", 0, 0, 0.25]], "relaxed_in": "r²SCAN", "starting_structure": "a measured one from the Crystallography Open Database"}, "ground_state": {"method": "r²SCAN", "program": "dft", "energy_above_hull_meV_per_atom": 0, "magnetic_order": "none"}, "notes_on_the_results": {"notes": ["Its heat of solution on Ni is 0.22 eV, counted from fcc Cu (space group Fm-3m). That is for the growth of the host that favours the solute most, with a chemical potential, counted from the element at 0 K, of −0.31 eV for Ni, in equilibrium with solid Ni₄B₃ from the Materials Project. The heat would be 1.84 eV on B, in the growth that favours each. So those differences needn't be site preferences. The Cu prefers the site of Ni to that of B by 2.03 eV where the host is grown poorest in Ni, and the site of Ni to that of B by 1.42 eV where it is poorest in B. None of the compounds of Cu that were calculated would form first in that growth, so the heat at saturation is the same. The higher the heat at saturation, the less dissolves.", "With the Cu on Ni, relaxing moves the nearest atoms: 4 B by 0.07 Å outwards; 3 Ni by under 0.01 Å on average. The Cu ends 0.03 Å off the site, and as nearest neighbours has 4 B at 2.19 Å and 7 Ni at 2.35 to 2.59 Å. By the cell's stress and the host's bulk modulus, each atom of Cu would swell the crystal by 1.2 Å³, or 15% of a mean atom's volume. The Cu has next to no moment.", "On B the Cu would change the volume by +8.8 Å³, and has 2 B at 2.11 Å and 8 Ni at 2.28 Å.", "No site between the atoms was calculated. Each cell was relaxed again after the Cu had been pushed 0.3 Å off its place, so that no symmetry could hold it. That gained no more than 0.02 eV. A lower form may still have been missed. Zero-point motion and the entropy of vibrations are left out.", "The remaining notes are on the crystal's structure and ground state.", "Learned potentials relaxed some other structures of this formula and put them higher, and DFT didn't calculate them, so one may still be lower."]}, "run_times": {"this_property": ["Choice of a supercell: 6 s on 16 vCPUs (Intel Xeon).", "r²SCAN single point, 7 runs: from 26 s (6 atoms, 3,200 k-points) to 5.6 min (96 atoms, 200 k-points) on 16 vCPUs (AMD EPYC), summing to 17 min.", "r²SCAN relaxation in a fixed cell, 6 runs (96 atoms, 3×3×3 k-mesh): from 71 s to 4.7 min (both of those: 5 steps) on 16 vCPUs (AMD EPYC), summing to 14 min.", "Together these used 8.3 vCPU-hours.", "Its runs, timed or not, include those on the perfect crystal, but not any shared ones behind its elements' energies and its competing phases."]}}